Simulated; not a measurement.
{"formula": "RbDy2CuSe4", "space_group": "Cmcm", "property": "large polarons", "method": {"name": "r²SCAN+rVV10, by Fröhlich's model and Feynman's solution of it, from the band masses, the Born charges and the vibrations at Γ, with the response to a field in r²SCAN", "program": "our DFT code", "known_error": "In our tests on six simple semiconductors and halides, the electrons' coupling lay within 20% of the value that follows from measurements in five (listed by Devreese, arXiv:cond-mat/0004497) and was half of it in CuCl (whose measured phonon we took from memory), and holes, edges of d or f bands and compounds of Pb, Bi or Po weren't tested; none of those tests used our PAW files with 4f in the core."}, "notes": ["Spin–orbit coupling is left out. Where an edge is made of the levels of Se, other than s levels, it can change that carrier's mass severalfold, and the other values change with the mass.", "With 4f held in the core, the band edges are those of the other electrons, and the real crystal may have a 4f level between them.", "Masses are in electron masses, at the polar phonons' energy from each band edge, and α is the Fröhlich coupling. The model leaves out short-range forces, which can trap a carrier whatever its α.", "Here k is in the reciprocal vectors of the cell that is given.", "The remaining notes are on the crystal's structure and ground state.", "Dy is calculated as trivalent, with its 4f electrons held in the core, so their moment and levels are left out. Its PAW file is pslibrary's, regenerated with an added f projector that was set by agreement with VASP.", "r²SCAN+rVV10 puts Cu's and Ag's filled d levels too high, so such a compound's gap is typically 0.6 to 1.1 eV too narrow, and can close."], "caution": "Some of these results are doubtful; see the notes after them.", "structure": {"cell": {"a": 4.098, "b": 14.102, "c": 14.247}, "sites": [["Rb", "4c", 0, 0.1102, 0.25], ["Dy", "8f", 0, 0.3657, 0.0635], ["Cu", "4c", 0, 0.837, 0.25], ["Se", "4a", 0, 0, 0], ["Se", "4c", 0, 0.4302, 0.25], ["Se", "8f", 0, 0.2632, 0.6102]], "relaxed_in": "r²SCAN+rVV10", "starting_structure": "a measured one from the Crystallography Open Database"}, "values": {"electron_frohlich_coupling": 1.81, "electron_polaron_binding_meV": 41, "electron_polaron_mass_m_e": 0.94, "hole_frohlich_coupling": 1.72, "hole_polaron_binding_meV": 39, "hole_polaron_mass_m_e": 0.85, "mean_longitudinal_polar_phonon_meV": 22}, "ground_state": {"method": "r²SCAN+rVV10", "program": "our DFT code", "energy_above_hull_meV_per_atom": 0, "magnetic_order_without_4f_moments": "none"}, "notes_on_the_results": {"notes": ["ε∞ is 6.55 and ε₀ is 14.2, and 1/ε∞ − 1/ε₀, as a mean over directions, is 0.0822. The longitudinal polar modes that screen most lie between 16 and 27 meV.", "Electrons, at the zone-boundary point k = (0, 1, 0): the conductivity mass is 0.60, and α uses ⟨√m⟩² = 0.75. Summed over the polar modes, α is 1.81, and with a mean phonon of 22 meV the length √(ħ/2mω) is 15.2 Å. The polaron is bound by 40.6 meV, and its mass is 0.94. With the band's anisotropy, the coupling is taken to add to the polaron's mass as α = 2.29 would in a round band. By direction and band, the masses run from about 0.28 to 2.1 or more, so one mass stands for them only roughly.", "Holes, at Γ: the conductivity mass is 0.56, and α uses ⟨√m⟩² = 0.68. Summed over the polar modes, α is 1.72, and with a mean phonon of 22 meV the length √(ħ/2mω) is 16.0 Å. The polaron is bound by 38.7 meV, and its mass is 0.85. With the band's anisotropy, the coupling is taken to add to the polaron's mass as α = 2.14 would in a round band. By direction and band, the masses run from about 0.26 to 1.6 or more, so one mass stands for them only roughly.", "With so narrow a calculated gap, ε∞ and a light band's mass can be far off, and the polarons' values with them."]}, "run_times": {"this_property": ["Our DFT code, r²SCAN+rVV10 finite-difference Γ-point phonons with their ground state (16 atoms, 80 k-points): 19 min on 16 vCPUs (Intel Xeon).", "Our DFT code, r²SCAN DFPT permittivity and Born charges with their ground state (16 atoms, 80 k-points, 384-point k-mesh for the field's response in a reduced basis): 12 min on 16 vCPUs (AMD EPYC).", "Our DFT code, r²SCAN+rVV10 single point with band energies, 2 runs (16 atoms, 24 k-points, bands at 56 k-points): 13 to 17 s each on 16 vCPUs (Intel Xeon).", "Together these used 8.3 vCPU-hours."]}}